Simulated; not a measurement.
{"formula": "Ag6Cu6Sb4SeS12", "space_group": "I-43m", "property": "orbital make-up of the electronic states", "method": {"name": "r²SCAN, with Löwdin's projections of the states", "program": "our DFT code", "known_error": "In our tests on 61 crystals, our DFT code and VASP agreed within 0.05 eV on a centre and 1 point on a share nine times in ten, but another choice of orbitals often changes a share by 10 to 60% of itself, and typically moves a centre by 0.1 eV, or by 0.3 for an early metal's d and 0.7 for a metal's p."}, "notes": ["Our DFT code projects the states on free atoms' orbitals, made orthogonal by Löwdin's method, and our own script averages over energy, so counts and shares are approximate.", "A shell's centre is the mean energy of the middle 80% of its filled states, over all its element's atoms, and its marks are the means around their 10% and 90% points. Its count includes its share of the bonds, so a formally empty shell has one too.", "Energies are from the Fermi level, and states are counted down to −12 eV, or −17 for Sb 5s, Sb 5p, Se 4p and S 3p. A shell may have gaps between its marks, so its centre is a mean and needn't be a level. Weight in a distant band can pull a mark far out, and the centre too.", "Densities of states are of both spins, and are converged to about 5%, except beside narrow peaks and in dips. Those at the Fermi level are averaged over about 0.1 eV, so beside a steep edge they take in its tail.", "The rest of the states lies in shells that aren't named, such as most elements' outer s, or in no orbital, as between the atoms. Most metals' empty p shells aren't projected on, so their neighbours' counts and shares take in part of that weight.", "These states are calculated without spin–orbit coupling, which would split Sb 5p and Se 4p."], "caution": "The crystal's structure or ground state is in some doubt; see the notes after the results.", "values": {"filled_shells": {"Ag 4d": {"electrons_per_atom": 9.8, "centre_eV": -3.85, "lower_mark_eV": -5.1, "upper_mark_eV": -2.3}, "Cu 3d": {"electrons_per_atom": 9.7, "centre_eV": -2.04, "lower_mark_eV": -3.9, "upper_mark_eV": -0.7}, "Sb 5s": {"electrons_per_atom": 1.8, "centre_eV": -9.06, "lower_mark_eV": -14.3, "upper_mark_eV": -2.4}, "Sb 5p": {"electrons_per_atom": 2.6, "centre_eV": null, "lower_mark_eV": null, "upper_mark_eV": -1.1}, "Se 4p": {"electrons_per_atom": 5.0, "centre_eV": -3.23, "lower_mark_eV": -5.7, "upper_mark_eV": -0.6}, "S 3p": {"electrons_per_atom": 4.8, "centre_eV": -3.65, "lower_mark_eV": -5.9, "upper_mark_eV": -0.7}}, "states_at_the_fermi_level_per_eV_per_atom": 0.49, "mean_states_per_eV_per_atom_in_ranges_from_the_fermi_level": {"−1.5 to 0 eV": 0.87, "−0.3 to 0 eV": 0.64, "0 to 0.3 eV": 0.22, "0 to 1.5 eV": 0.063}, "shares_at_the_fermi_level_percent": {"S 3p": 45, "Cu 3d": 42, "Ag 4d": 3, "Sb 5p": 3, "Se 4p": 2, "the rest": 4}, "states_at_the_fermi_level_per_eV_per_atom_of_its_element": {"Ag 4d": 0.081, "Cu 3d": 0.99, "Sb 5s": 0.011, "Sb 5p": 0.094, "Se 4p": 0.22, "S 3p": 0.54}}, "structure": {"cell": {"a": 10.732}, "sites": [["Ag", "12e", 0.2408, 0, 0], ["Cu", "12d", 0.25, 0.5, 0], ["Sb", "8c", 0.2248, 0.2248, 0.2248], ["Se", "2a", 0, 0, 0], ["S", "24g", 0.1297, 0.1297, 0.6209]], "relaxed_in": "r²SCAN", "starting_structure": "a calculated one from the Open Quantum Materials Database"}, "ground_state": {"method": "r²SCAN", "program": "our DFT code", "energy_above_hull_meV_per_atom": 26, "magnetic_order": "ferromagnetic"}, "notes_on_the_results": {"notes": ["Part of Sb 5p lies far down, among the s bands, which pull its lower mark down to −11.1 eV, and can pull its centre too, which comes out at −4.40 eV, so neither is given as a value.", "Within 1.5 eV of the Fermi level the density of states, per eV and atom and averaged over about 0.1 eV, is highest (1.21) at the lower end of that range. Unaveraged, it is under 0.002, as in a gap or a very light band, from about +0.27 to +1.22 eV.", "The remaining notes are on the crystal's structure and ground state.", "DFT often gives a metal weak moments that the real one lacks, so this one's may not be real.", "The Cu ions lie on a symmetry axis and, by a rough count from the net moment, may have their d level partly filled. Uniform strains that split it led to no clearly lower state, but no run started from a Jahn–Teller distortion that alternates from ion to ion. So r²SCAN could have missed a gap that needs such a distortion, or an order of the orbitals or charges.", "The ground state's Fermi level lies about 0.3 eV below a gap of about 1.0 eV, with 2 holes between them for every 29 atoms."]}, "run_times": {"this_property": ["Our DFT code, r²SCAN single point with density of states (29 atoms, 5×5×5 k-mesh, 9×9×9 k-mesh for the density of states, spin-polarised): 4.5 min on 16 vCPUs (Intel Xeon)."]}}